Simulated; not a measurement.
{"formula": "Na4FeO4", "space_group": "P-1", "property": "dielectric response", "method": {"name": "r²SCAN+U (U = 2.5 eV on Fe) finite displacements for the vibrations and the Born charges, by forces and Berry phases, and HSE06 perturbation theory for the electronic permittivity, at 0 K, in its magnetic order", "program": "dft", "known_error": "In our tests of this method on magnetic insulators in which HSE06 gave a value, most of them with a U, the electronic permittivity was typically 5% from the measured one (12 crystals, whose mean errors reached 10%), and the static one typically 7% (15, many measured at room temperature, whose mean errors reached 21%)."}, "notes": ["Perturbation theory here doesn't take r²SCAN with spin, so the electronic permittivity is HSE06's, on the same structure.", "The indices and the reflectance, at normal incidence, hold well below the gap and above the vibrations, and the polarisability is by Clausius and Mossotti's relation. A single permittivity is a mean over directions, and the single index and the reflectance follow from the mean electronic permittivity. The principal indices are listed lowest first, and the birefringence is their spread.", "Tensors have x along a and y in the plane of a and b, and a Born tensor is that of the atom at its site's listed position, with a row for each direction of the field. An element's sites are numbered in the structure's order.", "The listed frequencies are harmonic, at Γ and transverse, with each degenerate set given once. Stability away from Γ wasn't calculated.", "The remaining notes are on the crystal's structure and ground state.", "In our tests on oxides, the gap in r²SCAN with a U missed measured ones by 0.5 eV on average, and was about as often too wide as too narrow.", "r²SCAN+U can choose the wrong magnetic order, or give one to a crystal that really has none."], "caution": "Some of these results are doubtful; see the notes after them.", "values": {"static_permittivity": 7.9, "electronic_permittivity": 3.06, "ionic_permittivity": 4.85, "refractive_index": 1.75, "principal_refractive_indices": [1.652, 1.775, 1.813], "birefringence": 0.162, "reflectance_below_the_gap": 0.074, "electronic_polarisability_Å3_per_formula_unit": 11.5, "static_permittivity_tensor": [[8.0, -0.13, 0.1], [-0.13, 7.29, 0.3], [0.1, 0.3, 8.42]], "electronic_permittivity_tensor": [[3.28, -0.02, -0.05], [-0.02, 3.13, -0.09], [-0.05, -0.09, 2.75]], "born_charges_e": [{"site": "Na1", "mean": 0.96, "tensor": [[1.25, 0.07, -0.03], [-0.01, 0.62, 0], [-0.01, 0.06, 1.03]]}, {"site": "Na2", "mean": 1.11, "tensor": [[1.15, -0.18, 0], [-0.07, 1.18, 0], [0.06, 0.11, 0.99]]}, {"site": "Na3", "mean": 1.06, "tensor": [[1.05, 0.1, 0.19], [0.04, 1.03, 0.01], [-0.06, -0.07, 1.1]]}, {"site": "Na4", "mean": 1.12, "tensor": [[0.88, -0.06, -0.19], [0.06, 1.41, 0], [0.01, -0.08, 1.07]]}, {"site": "Fe", "mean": 2.47, "tensor": [[2.97, -0.03, -0.14], [-0.05, 2.49, -0.19], [-0.17, -0.12, 1.94]]}, {"site": "O1", "mean": -1.67, "tensor": [[-1.48, 0.68, -0.55], [0.66, -1.83, 0.66], [-0.48, 0.52, -1.7]]}, {"site": "O2", "mean": -1.7, "tensor": [[-2.14, -0.38, 0.79], [-0.45, -1.11, 0.36], [0.75, 0.21, -1.84]]}, {"site": "O3", "mean": -1.65, "tensor": [[-2.3, -0.9, -0.46], [-0.87, -1.45, -0.35], [-0.23, -0.26, -1.21]]}, {"site": "O4", "mean": -1.7, "tensor": [[-1.37, 0.69, 0.38], [0.69, -2.34, -0.49], [0.13, -0.37, -1.38]]}], "infrared_active_frequencies_cm-1": [97, 130, 142, 169, 174, 192, 208, 211, 221, 225, 235, 253, 258, 268, 283, 304, 321, 339, 395, 405, 590, 624, 627, 671], "permittivity_that_each_adds": [0.56, 0.6, 0.25, 0.08, 0.23, 0.07, 0.16, 0.25, 0.11, 0.12, 0.38, 0.1, 0.31, 0.11, 0.14, 0.43, 0.02, 0.02, 0.08, 0.0, 0.15, 0.35, 0.32, 0.01], "other_optical_frequencies_cm-1": [59, 104, 115, 141, 149, 164, 179, 180, 189, 204, 212, 220, 239, 245, 258, 265, 271, 284, 322, 347, 359, 395, 398, 621, 636, 650, 675], "highest_polar_longitudinal_frequency_cm-1": 732}, "structure": {"cell": {"a": 5.728, "b": 5.734, "c": 8.14, "alpha": 72.28, "beta": 88.15, "gamma": 69.52}, "sites": [["Na", "2i", 0.2093, 0.0967, 0.3652], ["Na", "2i", 0.2295, 0.7504, 0.1655], ["Na", "2i", 0.2614, 0.2977, 0.9814], ["Na", "2i", 0.2774, 0.4519, 0.567], ["Fe", "2i", 0.2796, 0.9085, 0.748], ["O", "2i", 0.0297, 0.1888, 0.615], ["O", "2i", 0.0984, 0.7443, 0.8918], ["O", "2i", 0.4744, 0.0671, 0.7991], ["O", "2i", 0.4946, 0.3364, 0.3278]], "relaxed_in": "r²SCAN+U (U = 2.5 eV on Fe)", "starting_structure": "a measured one from the Crystallography Open Database"}, "ground_state": {"method": "r²SCAN+U", "program": "dft", "energy_above_hull_meV_per_atom": 0, "magnetic_order": "antiferromagnetic"}, "notes_on_the_results": {"notes": ["Of the 4.85 that the ions add to the mean permittivity, 0.60 comes from the vibration at 130 cm⁻¹ (kinetic energy 66% Na and 31% O), 0.56 from that at 97 cm⁻¹ (72% Na and 27% O) and 0.43 from that at 304 cm⁻¹ (64% O, 22% Na and 13% Fe). The polar vibrations' mean frequency, weighted by what each adds and taken over inverse squares, is 175 cm⁻¹.", "The lowest optical vibration's kinetic energy is 66% Na and 32% O, and the highest one's 99% O.", "Where the gap without exact exchange is narrow or closed, as it is here, HSE06's electronic permittivity can be far off.", "The structure's symmetry forbids piezoelectricity.", "For comparison, the crystal was relaxed again and calculated wholly in PBEsol, with a U of 3.5 eV on Fe. Its volume there is 0.4% larger. Its gap on the k-mesh is then 0.94 eV. That gives a mean electronic permittivity of 3.64 and a static one of 9.00, with the lowest vibration at 57 cm⁻¹. That relaxation, and any run in PBEsol with phonons or Berry phases, count in this record's times, but not in its values."]}, "run_times": {"this_property": ["r²SCAN+U finite-difference Γ-point phonons with their ground state (36 atoms, 54 k-points, spin-polarised): 25 min on 16 vCPUs (AMD EPYC).", "r²SCAN+U single point with Berry-phase polarisation, 55 runs (36 atoms, 112 k-points, spin-polarised): 36 s to 2.0 min each on 16 vCPUs (AMD EPYC), summing to 87 min.", "HSE06 single point (36 atoms, 24 k-points, spin-polarised): 22 min on 16 vCPUs (AMD EPYC).", "HSE06 DFPT permittivity and Born charges with their ground state (36 atoms, 24 k-points, further k-points of its own for the field's response, spin-polarised): 13 min on 32 vCPUs (AMD EPYC).", "PBEsol+U single point, 2 runs (36 atoms, 24 k-points, spin-polarised): 27 to 49 s each on 4 vCPUs (Intel Xeon).", "PBEsol+U single point, 2 runs (36 atoms, 96 k-points, spin-polarised): 4 s each on one H100 GPU.", "PBEsol+U search for the lowest filling of the orbitals (36 atoms, 8 k-points, spin-polarised, light settings): 22 s on 4 vCPUs (Intel Xeon 6975P-C).", "PBEsol+U relaxation (36 atoms, 45 k-points, spin-polarised, 5 steps): 5 s on one H100 GPU.", "PBEsol+U single point with band energies, 2 runs (36 atoms, 96 k-points, spin-polarised): 4 s (bands at 39 k-points) and 5 s (bands at 189 k-points) on one H100 GPU.", "PBEsol+U DFPT Γ-point phonons, permittivity and Born charges with their ground state (36 atoms, 54 k-points, further k-points of its own for the field's response, spin-polarised): 7.9 min on 16 vCPUs (AMD EPYC).", "Together these used 45 vCPU-hours and 21 s of an H100."]}}